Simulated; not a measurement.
{"formula": "Y2Pd2Au", "space_group": "P4/mbm", "property": "relaxed structure and formation energy", "method": {"name": "r²SCAN", "program": "dft", "known_error": "On alloys and other crystals with few anions or none in our tests, it missed measured formation enthalpies by 0.05 eV per atom and volumes by 1.5% on average. Its competing phases and elements may have used any of our builds. Put on one zero, their energies agreed within 0.13 meV per atom in nine of ten, but about one magnetic run in fifty ended in another state."}, "notes": ["A learned potential took the relaxation's first steps, and DFT finished it. No distortion of lower symmetry was looked for, except any that an order of spins or orbitals brings, so the crystal may be unstable against one.", "The values with spin–orbit coupling rest on a further run, with no atom moved. All the others leave it out.", "The hull is built from a list of measured and predicted phases of these elements, in the same method. Most of those were relaxed by a learned potential and then loosely by DFT, which in a few left the potential's cell as it was.", "In our tests the cohesive energies of 22 transition metals missed by 0.4 eV per atom on average, and a compound carries its elements' errors in proportion.", "The states at the Fermi level are averaged over about 0.1 eV.", "The formation energy is relative to hcp Y (ferromagnetic in r²SCAN, unlike the real metal; the moments lower that metal by about 40 meV per Y atom), fcc Pd (ferromagnetic in r²SCAN, unlike the real metal; the moments lower that metal by about 10 meV per Pd atom) and fcc Au.", "Our list of phases has no other structure of this formula, so none was compared."], "values": {"formation_energy_eV_per_atom": -0.908, "energy_above_hull_meV_per_atom": 29, "cohesive_energy_eV_per_atom": 4.88, "band_gap_eV": 0.0, "states_at_fermi_level_per_eV_per_atom": 0.56, "unenhanced_sommerfeld_coefficient_mJ_per_K2_per_mol_of_atoms": 1.33, "density_g_per_cm3": 9.26, "volume_Å3_per_atom": 21.07, "magnetic_order": "none", "formation_energy_with_spin_orbit_eV_per_atom": -0.909, "band_gap_with_spin_orbit_eV": 0.0, "states_at_fermi_level_with_spin_orbit_per_eV_per_atom": 0.56, "dimensions_of_bonding": 3, "is_polar": false, "nearest_neighbours_Å": {"Pd–Pd": 2.75, "Y–Pd": 2.79, "Pd–Au": 2.97}, "neighbours": {"Y": "6 Pd (2 at 2.79 and 4 at 2.97 Å) and 4 Au at 3.34 Å", "Pd": "1 Pd at 2.75 Å, 6 Y (2 at 2.79 and 4 at 2.97 Å) and 2 Au at 2.97 Å", "Au": "4 Pd at 2.97 Å and 8 Y at 3.34 Å"}, "shortest_distances_of_other_pairs_Å": {"Y–Y": 3.7, "Au–Au": 3.7}, "lowest_mixture_of_other_formulas": [{"formula": "Y3Pd5", "space_group": "Cmcm", "share_of_atoms": 0.48, "formation_energy_eV_per_atom": -0.93, "structure_is_from": "Alexandria"}, {"formula": "YAu", "space_group": "Cmcm", "share_of_atoms": 0.36, "formation_energy_eV_per_atom": -0.957, "structure_is_from": "the Materials Project"}, {"formula": "Y2Pd5Au", "space_group": "Pbam", "share_of_atoms": 0.16, "formation_energy_eV_per_atom": -0.907, "structure_is_from": "Alexandria"}], "energy_above_that_mixture_meV_per_atom": 29}, "structure": {"cell": {"a": 7.546, "c": 3.7}, "sites": [["Y", "4g", 0.1751, 0.6751, 0], ["Pd", "4h", 0.3713, 0.8713, 0.5], ["Au", "2b", 0, 0, 0.5]], "relaxed_in": "r²SCAN", "before_relaxation": {"source": "a calculated one from the Alexandria database", "space_group": "P4/mbm", "cell": {"a": 7.609, "c": 3.716}, "sites": [["Y", "4g", 0.1746, 0.6746, 0], ["Pd", "4h", 0.3714, 0.8714, 0.5], ["Au", "2b", 0, 0, 0.5]]}}, "notes_on_the_results": {"notes": ["The relaxed crystal is itself among the listed phases, one from Alexandria.", "No lower state came from starting with parallel or opposed spins."]}, "run_times": {"relaxation_and_ground_state": ["The learned potential PET-MAD, first guess at the structure, which DFT may not use (10 atoms): 11 s on 4 vCPUs (AMD EPYC).", "r²SCAN single point, 9 runs (10 atoms): from 12 s (160 k-points, light settings) to 40 s (160 k-points, spin-polarised, light settings) on 4 vCPUs (Intel Xeon), summing to 3.2 min.", "r²SCAN single point, 3 runs (20 atoms, 96 k-points, spin-polarised, light settings): 14 to 37 s each on 16 vCPUs (Intel Xeon), summing to 68 s.", "r²SCAN relaxation (10 atoms, 180 k-points, 4 steps): 22 s on 4 vCPUs (Intel Xeon).", "r²SCAN relaxation (10 atoms, 448 k-points, 4 steps): 6 s on 16 vCPUs (AMD EPYC).", "r²SCAN single point with band energies (10 atoms, 216 k-points, bands at 128 k-points): 22 s on 16 vCPUs (Intel Xeon).", "r²SCAN single point with density of states (10 atoms, 108 k-points, 864-point k-mesh for the density of states): 37 s on 4 vCPUs (Intel Xeon).", "r²SCAN+SOC single point with density of states (10 atoms, 108 k-points, 864-point k-mesh for the density of states): 27 s on 16 vCPUs (Intel Xeon).", "Together these used 50 vCPU-minutes."]}}